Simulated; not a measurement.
{"formula": "CaAcSnN3", "space_group": "Pmmn", "property": "Bader charges", "method": {"name": "r²SCAN, with Bader's analysis of the density", "program": "our DFT code", "known_error": "In our tests on over 100 crystals, our DFT code's and VASP's mean charges of an element differed by 0.01 e in the median, and by about 0.3 e at most, in perchlorates, where our DFT code's match a calculation with all the electrons."}, "notes": ["Sites are numbered by element in the order of the structure's list, and are given only where an element's atoms differ by 0.05 e or more.", "A Bader charge is not an oxidation state: in a salt it's usually smaller, and in an alloy it also counts how the atoms share the space.", "Our own script averages the atoms' charges, and gives any maximum of the density on a bond between two like atoms of a non-metal or metalloid to those atoms.", "The values leave out spin–orbit coupling."], "structure": {"origin_choice": 2, "cell": {"a": 3.532, "b": 6.181, "c": 9.127}, "sites": [["Ca", "2a", 0.25, 0.25, 0.0347], ["Ac", "2b", 0.25, 0.75, 0.3117], ["Sn", "2b", 0.25, 0.75, 0.6822], ["N", "2a", 0.25, 0.25, 0.451], ["N", "4e", 0.25, 0.0033, 0.8281]], "relaxed_in": "r²SCAN", "starting_structure": "a calculated one from the Alexandria database"}, "values": {"mean_charges_e": {"Ca": 1.48, "Ac": 2.04, "Sn": 1.76, "N": -1.76}, "charges_of_unlike_sites_e": {"N1": -1.65, "N2": -1.81}, "mean_basin_volumes_Å3": {"Ca": 12.8, "Ac": 21.8, "Sn": 14.5, "N": 16.8}}, "ground_state": {"method": "r²SCAN", "program": "our DFT code", "energy_above_hull_meV_per_atom": 20, "magnetic_order": "none"}, "notes_on_the_results": {"notes": ["The remaining notes are on the crystal's structure and ground state.", "The crystal's relaxation began in space group P2_1/m with 12 atoms in the primitive cell, and ended within 0.03 Å of the higher symmetry of space group Pmmn.", "At its size, the gap in r²SCAN is typically 20 to 40% too narrow, by our tests, and can be under half the real one."]}, "run_times": {"this_property": ["Our DFT code, r²SCAN single point with Bader charges (12 atoms, 192 k-points): 41 s on 4 vCPUs (Intel Xeon)."]}}